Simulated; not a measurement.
{"formula": "KTcCl3", "space_group": "C2/c", "property": "large polarons", "method": {"name": "r²SCAN+rVV10, by Fröhlich's model and Feynman's solution of it, from the band masses, the Born charges and the vibrations at Γ, with the response to a field in r²SCAN", "program": "dft", "known_error": "In our tests on six simple semiconductors and halides, the electrons' coupling lay within 20% of the value that follows from measurements in five (listed by Devreese, arXiv:cond-mat/0004497) and was half of it in CuCl (whose measured phonon we took from memory), and holes, edges of d or f bands and compounds of Pb, Bi or Po weren't tested."}, "notes": ["Masses are in electron masses, at the polar phonons' energy from each band edge, and α is the Fröhlich coupling. The model leaves out short-range forces, which can trap a carrier whatever its α.", "Here k is in the reciprocal vectors of the cell that is given.", "The remaining notes are on the crystal's structure and ground state.", "The gap of a halide in r²SCAN+rVV10 is typically 25 to 35% too narrow, by our tests."], "caution": "Some of these results are doubtful; see the notes after them.", "structure": {"cell": {"a": 8.258, "b": 13.81, "c": 8.631, "beta": 93.27}, "sites": [["K", "8f", 0.0433, 0.1658, 0.4901], ["Tc", "8f", 0.0921, 0.4498, 0.1761], ["Cl", "8f", 0.053, 0.3916, 0.5578], ["Cl", "8f", 0.1837, 0.0169, 0.1711], ["Cl", "8f", 0.221, 0.2938, 0.2082]], "relaxed_in": "r²SCAN+rVV10", "starting_structure": "a calculated one from the Materials Project"}, "values": {"electron_frohlich_coupling": null, "electron_polaron_binding_meV": null, "electron_polaron_mass_m_e": null, "hole_frohlich_coupling": null, "hole_polaron_binding_meV": null, "hole_polaron_mass_m_e": null, "mean_longitudinal_polar_phonon_meV": null}, "ground_state": {"method": "r²SCAN+rVV10", "program": "dft", "energy_above_hull_meV_per_atom": 57, "magnetic_order": "none"}, "notes_on_the_results": {"notes": ["A polar vibration is so soft that the coupling depends on small errors in the forces. The lowest polar one lies at 34 cm⁻¹, and its kinetic energy is 51% K and 44% Cl. Adding (2.5 meV)² to the square of each vibration's energy changes the coupling by more than our limit of 8%.", "ε∞ is 3.50 and ε₀ is 8.72, and 1/ε∞ − 1/ε₀, as a mean over directions, is 0.159. The longitudinal polar modes that screen most lie between 5 and 40 meV. One mean stands for them only roughly. Of all this, only ε∞ counts as a value.", "Electrons, at the zone-boundary point k = (0.5, 0.5, 0): the conductivity mass is 4.8, and α uses ⟨√m⟩² = 14. Summed over the polar modes, α is 19.89, and with a mean phonon of 14 meV the length √(ħ/2mω) is 4.4 Å. The polaron is bound by 630 meV, and its mass is 31000. With the band's anisotropy, the coupling is taken to add to the polaron's mass as α = 24.42 would in a round band. By direction and band, the masses run from about 2.5 to 140 or more, so one mass stands for them only roughly. The polaron's binding and mass are unsure, since so strongly coupled a carrier may well trap itself and hop, which a large polaron's model doesn't describe. None of these numbers for the electrons counts as a value, since they rest on that soft vibration.", "Holes, at Γ: the conductivity mass is 4.9, and α uses ⟨√m⟩² = 6.6. Summed over the polar modes, α is 15.00, and with a mean phonon of 13 meV the length √(ħ/2mω) is 6.7 Å. The polaron is bound by 346 meV, and its mass is 20000. With the band's anisotropy, the coupling is taken to add to the polaron's mass as α = 21.93 would in a round band. By direction and band, the masses run from about 2.9 to 110 or more, so one mass stands for them only roughly. The polaron's binding and mass are unsure, since so strongly coupled a carrier may well trap itself and hop, which a large polaron's model doesn't describe. None of these numbers for the holes counts as a value, since they rest on that soft vibration.", "The remaining notes are on the crystal's structure and ground state.", "The crystal's relaxation began in space group Cc with 20 atoms in the primitive cell, and ended within 0.03 Å of the higher symmetry of space group C2/c."]}, "run_times": {"this_property": ["r²SCAN+rVV10 finite-difference Γ-point phonons with their ground state (20 atoms, 32 k-points): 7.2 min on 16 vCPUs (Intel Xeon).", "r²SCAN DFPT permittivity and Born charges with their ground state (20 atoms, 32 k-points, further k-points of its own for the field's response): 51 s on 16 vCPUs (Intel Xeon).", "r²SCAN+rVV10 single point with band energies, 4 runs (20 atoms, 3×3×3 k-mesh): from 5 s (bands at 10 k-points) to 44 s (bands at 105 k-points) on 16 vCPUs, summing to 82 s.", "Together these used 2.5 vCPU-hours."]}}